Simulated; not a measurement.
{"formula": "Pt9AgSn2", "space_group": "P4/mmm", "property": "Bader charges", "method": {"name": "r²SCAN, with Bader's analysis of the density", "program": "our DFT code", "known_error": "In our tests on over 100 crystals, our DFT code's and VASP's mean charges of an element differed by 0.01 e in the median, and by about 0.3 e at most, in perchlorates, where our DFT code's match a calculation with all the electrons."}, "notes": ["Sites are numbered by element in the order of the structure's list, and are given only where an element's atoms differ by 0.05 e or more.", "A Bader charge is not an oxidation state: in a salt it's usually smaller, and in an alloy it also counts how the atoms share the space.", "Our own script averages the atoms' charges, and gives any maximum of the density on a bond between two like atoms of a non-metal or metalloid to those atoms.", "Electrons between the atoms, as in an electride, count as an atom's unless the density has a maximum there.", "The values leave out spin–orbit coupling."], "values": {"mean_charges_e": {"Pt": -0.32, "Ag": 0.32, "Sn": 1.26}, "charges_of_unlike_sites_e": {"Pt1": -0.13, "Pt2": -0.37, "Pt3": -0.41, "Pt4": -0.29}, "mean_basin_volumes_Å3": {"Pt": 17.0, "Ag": 13.6, "Sn": 13.3}}, "structure": {"cell": {"a": 4.002, "c": 12.048}, "sites": [["Pt", "1a", 0, 0, 0], ["Pt", "2e", 0, 0.5, 0.5], ["Pt", "2g", 0, 0, 0.3346], ["Pt", "4i", 0, 0.5, 0.1656], ["Ag", "1c", 0.5, 0.5, 0], ["Sn", "2h", 0.5, 0.5, 0.3274]], "relaxed_in": "r²SCAN", "starting_structure": "a calculated one from the Alexandria database"}, "ground_state": {"method": "r²SCAN", "program": "our DFT code", "energy_above_hull_meV_per_atom": 31, "magnetic_order": "none"}, "run_times": {"this_property": ["Our DFT code, r²SCAN single point with Bader charges (12 atoms, 432 k-points): 40 s on 4 vCPUs (Intel Xeon)."]}}